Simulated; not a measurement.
{"formula": "Ti3CrGa2C2", "space_group": "P3m1", "property": "magnetic ground state among collinear orders", "method": {"name": "r²SCAN", "program": "dft", "known_error": "On metals of V to Ni other than oxides and halides in our tests, it told rightly whether a magnet has a net moment or is an antiferromagnet in 82 of 96, made strong magnets' net moments 14% too large on average, and gave moments to 13 of 22 that have no magnetic order. Its competing phases and elements may have used any of our builds. Put on one zero, their energies agreed within 0.13 meV per atom in nine of ten, but about one magnetic run in fifty ended in another state."}, "notes": ["The moments are spins alone, and a site's is that within a sphere whose radius is about 0.4 of its atom's shortest bond.", "A label such as C2 counts that element's sites, in the structure's order.", "r²SCAN puts the magnetic metals Cr, Fe and Co too low in energy beside many of their compounds, so one that has been made can seem unstable, most of all where that element is among its competing phases.", "Plain r²SCAN's moments in the antiferromagnetic metals that we tested were about right where the measured ones are large, but 1 to 2 μB too high where those are about 2 μB or less. Plain r²SCAN also gives moments, small or large, to many metals that have no magnetic order."], "caution": "Some of these results are doubtful; see the notes after them.", "structure": {"cell": {"a": 3.033, "c": 13.107}, "sites": [["Ti", "1a", 0, 0, 0], ["Ti", "1a", 0, 0, 0.3347], ["Ti", "1b", "1/3", "2/3", 0.5107], ["Cr", "1b", "1/3", "2/3", 0.8339], ["Ga", "1a", 0, 0, 0.6774], ["Ga", "1b", "1/3", "2/3", 0.1674], ["C", "1c", "2/3", "1/3", 0.4222], ["C", "1c", "2/3", "1/3", 0.9119]], "relaxed_in": "r²SCAN", "starting_structure": "a calculated one, made by putting other elements into a structure from the Materials Project or the Crystallography Open Database and relaxing it with the learned potential PET-OMat"}, "values": {"magnetic_order": "antiferromagnetic", "kind_of_order_is_decided_in_this_method": true, "net_moment_μB_per_formula_unit": 0.0, "site_moments_μB": {"Cr": [1.61, -1.61], "C2": [0.04, -0.04]}, "list_of_orders": [{"order": "parallel spins", "energy_meV_per_magnetic_atom": 0}, {"order": "spins opposed in none of the Cr–Cr pairs at 3.04 Å, none at 5.26 Å and all at 13.09 Å", "energy_meV_per_magnetic_atom": 2.0}, {"order": "the ground state's order (spins opposed in 2/3 of the Cr–Cr pairs at 3.04 Å, 1/3 at 5.26 Å and none at 13.09 Å)", "energy_meV_per_magnetic_atom": 5.2}, {"order": "spins opposed in 1/3 of the Cr–Cr pairs at 3.04 Å, 2/3 at 5.26 Å and none at 13.09 Å", "energy_meV_per_magnetic_atom": 24}]}, "ground_state": {"method": "r²SCAN", "program": "dft", "energy_above_hull_meV_per_atom": 65}, "notes_on_the_results": {"notes": ["By their coarse meshes of k-points, the list's energies can be several meV off.", "Spins are opposed in 2/3 of the Cr–Cr pairs at 3.03 Å. The spins form (110) layers 1.5 Å apart, two up and two down.", "This is the lowest state found from ten collinear starts. The list's distances and energies, per Cr, are from rougher runs with fewer k-points, on the structure relaxed from parallel spins. With the two compared states relaxed and with the full k-points, this state lies 16.5 meV per Cr below parallel spins. The list leaves out further states, from +27 up.", "By our own fit to the orders' energies, the couplings compete. So a non-collinear order, which this search leaves out, is likely to be lower.", "In its magnetic order, a distortion shifts atoms by up to 0.01 Å, which is averaged out in the structure that is given."]}}